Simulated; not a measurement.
{"material": "amorphous Hf₅₁Zr₃₇Al₁₂ oxide", "family": "amorphous high-κ oxides", "design": {"base": "Hf", "second": "Zr", "second_percent": 37, "third": "Al", "third_percent": 12, "fourth": null, "fourth_percent": 0, "nitrogen": 0}, "nominal_atomic_percent": {"Al": 4.08, "Hf": 17.35, "O": 65.99, "Zr": 12.59}, "method": "One cell of this glass, which learned potentials quenched from the melt and DFT then relaxed. One cell's values scatter about the glass's. Springs kept the hot anions from pairing. So fast a quench leaves more disorder than a real glass has, and the composition may really crystallise or unmix. VASP then calculated the cells in r²SCAN+rVV10 at one k-point, without spin. A cell counts as relaxed if no force is over 0.15 eV/Å. A learned potential proposes how the ions follow a strain or a field, and directions in which it slides are pinned. That can leave one cell's modulus a fifth too high. The moduli are Voigt's averages, an upper bound. Neighbours are counted within 1.32 times the cation's usual distance to its three nearest anions, and their means are over the cations. The mean bond length averages each kind of bond's median. The formation energy is from the elements' crystals and molecules, whose runs had their own cutoff and k-meshes, with no correction. The electrons' responses are plain r²SCAN's. The spectrum is of independent electrons on a finer mesh, with the empty bands raised by HSE06's shift. Tauc's line is fitted where α is 30,000 to 200,000 per cm, and no gap is given where it ends well below the cells' lowest transitions. The index is at 633 nm, from ε∞ in a finite field, with that spectrum's dispersion.", "check_against_measurements": {"summary": "Against measurements on dense films and bulk glasses of oxides and oxynitrides, this method's mean error, and its root-mean-square error in a change, were: density 1% low and 5% (45 cases); Young's modulus 18% low and 21% (29 cases); index 1% high and 3% (34 cases); dielectric constant κ 3% low and 37% (76 cases); Tauc gap 13% low and 23% (31 cases, and 1 with no value). Over amorphous materials of all sorts, they were 1% high and 2% for 50 bond lengths, and 1% high and 13% for 53 coordination numbers. No formation energy or thermal conductivity was compared.", "properties": {"density": {"bar": "met", "least_change_taken_as_resolved": "12%"}, "Young's modulus": {"bar": "missed, with an error in a change of 21% (23% among films), against a bar of 11% and 64% for predicting no change", "least_change_taken_as_resolved": "26%"}, "refractive index": {"bar": "missed, with an error in a change of 4.1% among films, against a bar of 3.5% and 19% for predicting no change", "least_change_taken_as_resolved": "7%"}, "dielectric constant κ": {"bar": "missed, with an error in a change of 37% (45% among films), against a bar of 15% and 90% for predicting no change", "least_change_taken_as_resolved": "57%"}, "Tauc gap": {"bar": "missed, with an error in a change of 23%, against a bar of 9% and 39% for predicting no change", "least_change_taken_as_resolved": "26%"}, "mean bond length": {"bar": "missed, with an error in a change of 2.7% among films, against a bar of 2% and 22% for predicting no change", "least_change_taken_as_resolved": "4%"}, "mean coordination number": {"bar": "missed, with an error in a change of 13% (15% among films), against a bar of 10% and 69% for predicting no change", "least_change_taken_as_resolved": "17%"}}}, "known_limit": "In the comparison with measurements, five of nine films with much La or Zr had a calculated κ of 1.6 to 1.8 times the measured one, though two of LaLuO₃ had a third too little. So a rise in κ that comes from adding either may not be real.", "atoms_in_the_cell": {"Al": 4, "Hf": 17, "O": 66, "Zr": 13}, "density_g_per_cm3": 7.284, "youngs_modulus_gpa": 176.743, "mean_coordination": 6.294, "mean_bond_length_angstrom": 2.088, "formation_energy_ev_per_atom": -3.662, "bulk_modulus_gpa": 155.164, "shear_modulus_gpa": 67.451, "failures": [], "structure_from_the_learned_potential": {"cubic_cell_side_angstrom": 10.734, "positions_angstrom": {"Al": [[5.536, 7.323, 3.493], [3.781, 0.677, 10.005], [6.74, 5.483, 8.727], [4.818, 6.289, 6.048]], "Hf": [[1.1, 7.952, 1.989], [2.961, 0.711, 7.107], [4.67, 8.426, 8.418], [2.061, 6.446, 7.647], [7.562, 8.04, 6.871], [9.058, 2.862, 3.53], [0.407, 1.644, 9.218], [1.03, 0.405, 4.423], [3.801, 3.584, 9.181], [1.035, 2.018, 1.559], [1.927, 3.722, 6.426], [7.64, 5.508, 4.857], [8.765, 7.677, 1.76], [7.067, 2.25, 9.599], [5.857, 3.137, 6.473], [0.38, 9.235, 7.022], [8.974, 0.201, 1.583]], "O": [[5.137, 8.181, 10.375], [6.558, 9.207, 8.446], [4.705, 8.976, 3.645], [5.538, 4.176, 8.286], [3.272, 5.37, 6.394], [0.344, 5.312, 6.782], [6.861, 1.712, 7.565], [7.304, 4.015, 3.305], [6.124, 5.878, 10.348], [10.408, 1.186, 3.027], [9.487, 4.648, 4.443], [5.012, 0.668, 2.925], [3.791, 4.619, 0.071], [7.487, 9.416, 1.827], [1.573, 4.532, 4.579], [6.546, 3.167, 0.862], [10.2, 10.435, 5.646], [7.404, 9.966, 5.827], [4.928, 6.338, 2.037], [1.833, 6.917, 3.631], [5.745, 4.852, 5.427], [5.033, 1.931, 9.674], [1.014, 0.059, 8.084], [4.4, 3.724, 3.023], [9.947, 3.404, 1.802], [9.159, 1.722, 8.557], [7.858, 4.326, 6.585], [9.224, 8.976, 7.76], [7.218, 6.759, 2.922], [8.24, 6.467, 8.236], [5.847, 6.752, 7.606], [3.726, 10.212, 8.649], [9.024, 2.066, 5.426], [0.342, 2.943, 7.591], [10.595, 7.232, 0.491], [10.433, 0.882, 0.306], [1.156, 7.605, 5.952], [8.677, 5.681, 0.998], [1.75, 1.767, 5.707], [10.117, 9.291, 1.993], [7.675, 0.603, 10.651], [10.339, 5.341, 9.449], [0.809, 3.186, 10.484], [1.65, 3.842, 2.052], [7.924, 4.049, 9.26], [1.969, 6.123, 1.251], [0.765, 7.852, 8.52], [2.614, 1.813, 8.927], [8.294, 8.243, 10.519], [8.911, 6.956, 5.627], [4.861, 10.55, 0.465], [1.844, 9.472, 3.382], [2.887, 8.539, 1.191], [2.494, 0.798, 0.54], [10.195, 6.894, 3.008], [6.127, 1.915, 4.854], [7.822, 1.402, 2.745], [3.857, 2.676, 6.849], [3.694, 7.825, 6.669], [2.233, 4.551, 8.399], [4.527, 10.655, 6.073], [6.337, 7.351, 5.241], [2.074, 9.961, 5.875], [4.128, 6.595, 4.367], [2.282, 1.178, 2.99], [3.313, 7.001, 9.106]], "Zr": [[2.912, 5.036, 3.013], [3.465, 10.398, 2.01], [6.632, 9.519, 10.617], [0.115, 4.919, 0.707], [2.893, 8.253, 4.784], [3.871, 6.648, 0.311], [9.498, 4.219, 7.864], [6.783, 5.164, 1.311], [9.714, 7.344, 9.354], [8.602, 0.747, 6.714], [5.886, 2.472, 2.749], [0.123, 6.121, 4.793], [5.801, 10.597, 4.689]]}}, "structure_relaxed_by_dft": {"cubic_cell_side_angstrom": 10.707, "positions_angstrom": {"Al": [[5.518, 7.307, 3.488], [3.767, 0.678, 9.972], [6.728, 5.478, 8.702], [4.801, 6.266, 6.038]], "Hf": [[1.087, 7.94, 1.983], [2.965, 0.703, 7.082], [4.656, 8.4, 8.388], [2.041, 6.409, 7.64], [7.551, 8.029, 6.841], [9.036, 2.847, 3.528], [0.43, 1.635, 9.207], [1.018, 0.398, 4.413], [3.798, 3.579, 9.169], [1.026, 2.018, 1.561], [1.93, 3.7, 6.407], [7.622, 5.489, 4.834], [8.733, 7.655, 1.755], [7.057, 2.256, 9.584], [5.856, 3.128, 6.456], [0.392, 9.205, 7.001], [8.946, 0.199, 1.58]], "O": [[5.109, 8.179, 10.351], [6.54, 9.184, 8.416], [4.688, 8.951, 3.623], [5.531, 4.168, 8.265], [3.277, 5.344, 6.401], [0.34, 5.285, 6.762], [6.846, 1.696, 7.552], [7.284, 4.002, 3.292], [6.113, 5.886, 10.316], [10.372, 1.187, 3.029], [9.466, 4.625, 4.426], [4.982, 0.669, 2.935], [3.802, 4.608, 0.096], [7.452, 9.384, 1.832], [1.593, 4.524, 4.571], [6.539, 3.153, 0.843], [10.175, 10.396, 5.625], [7.403, 9.94, 5.818], [4.909, 6.321, 2.042], [1.835, 6.903, 3.61], [5.732, 4.841, 5.398], [5.023, 1.923, 9.642], [1.018, 0.056, 8.063], [4.398, 3.72, 2.993], [9.906, 3.377, 1.786], [9.138, 1.767, 8.56], [7.836, 4.309, 6.564], [9.204, 8.974, 7.741], [7.195, 6.738, 2.925], [8.213, 6.465, 8.209], [5.825, 6.73, 7.58], [3.713, 10.182, 8.628], [9.015, 2.058, 5.427], [0.359, 2.912, 7.574], [10.557, 7.227, 0.483], [10.4, 0.875, 0.31], [1.156, 7.577, 5.931], [8.638, 5.672, 0.988], [1.747, 1.757, 5.688], [10.085, 9.265, 2.005], [7.658, 0.605, 10.626], [10.318, 5.334, 9.416], [0.818, 3.181, 10.46], [1.615, 3.843, 2.066], [7.904, 4.057, 9.235], [1.955, 6.112, 1.234], [0.77, 7.838, 8.496], [2.613, 1.811, 8.9], [8.272, 8.239, 10.492], [8.902, 6.949, 5.598], [4.843, 10.544, 0.469], [1.821, 9.451, 3.37], [2.875, 8.518, 1.183], [2.473, 0.804, 0.523], [10.173, 6.843, 2.975], [6.112, 1.905, 4.839], [7.791, 1.388, 2.747], [3.858, 2.658, 6.827], [3.678, 7.803, 6.651], [2.222, 4.525, 8.384], [4.526, 10.6, 6.063], [6.316, 7.348, 5.229], [2.072, 9.934, 5.86], [4.116, 6.571, 4.363], [2.273, 1.179, 2.982], [3.3, 6.976, 9.085]], "Zr": [[2.914, 5.033, 2.988], [3.448, 10.382, 2.003], [6.609, 9.504, 10.587], [0.106, 4.912, 0.714], [2.886, 8.235, 4.768], [3.849, 6.654, 0.311], [9.48, 4.183, 7.851], [6.738, 5.151, 1.305], [9.687, 7.334, 9.33], [8.596, 0.736, 6.728], [5.873, 2.454, 2.731], [0.127, 6.099, 4.776], [5.805, 10.557, 4.672]]}}, "run_times": ["melt and quench on the learned potential PET-MAD-S 1.6 (with VASP's single points, to correct its pressure), 6 runs (97 to 100 atoms): 5,857 to 8,966 s each on 4 vCPUs (AMD EPYC).", "r²SCAN+rVV10 relaxation in VASP, 6 runs (97 to 100 atoms): 209 to 428 s each on 16 vCPUs (AMD EPYC, Intel Xeon).", "r²SCAN response to a field in VASP, 4 runs (97 to 100 atoms): 1,345 to 2,292 s each on 16 vCPUs (AMD EPYC).", "r²SCAN+rVV10 force constants in VASP, 4 runs (97 to 100 atoms): 512 to 853 s each on 16 vCPUs (AMD EPYC, Intel Xeon).", "r²SCAN+rVV10 elastic constants in VASP, 6 runs (97 to 100 atoms): 871 to 1,222 s each on 16 vCPUs (AMD EPYC).", "HSE06 levels in VASP, 4 runs (97 to 100 atoms): 189 to 272 s each on 16 vCPUs (AMD EPYC, Intel Xeon).", "r²SCAN optical spectrum in VASP, 4 runs (97 to 100 atoms): 585 to 787 s each on 16 vCPUs (AMD EPYC)."]}